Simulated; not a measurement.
{"formula": "ZnSn2O5", "space_group": "Cmcm", "property": "point defect", "of": {"defect": "Sn vacancy"}, "method": {"name": "HSE06 supercell at one k-point, with the atoms held where r²SCAN left them after a search in PBEsol, and corrected for its size", "program": "VASP 6.6.1, with our DFT code for the band gap and the permittivities, and pydefect 0.10.1 for the correction", "known_error": "This sort of defect wasn't checked systematically, but donors' levels deeper than 0.1 eV were 0.3 eV from measured ones on average, and anion vacancies' 0.5 eV."}, "notes": ["Charges from +2 to −4 were calculated, in a supercell of 80 atoms whose images lie 10.3 Å apart. There, at one mean-value k-point, away from Γ, VASP relaxed 61 defect structures with PBEsol, and then, with r²SCAN, the best at each charge that the defect held. A relaxation stops, often at its first step in the second functional, once it is predicted to gain under 4 meV more in the first or 8 meV in the second, and that gain is counted. One that runs out of steps may have up to 50 meV left. The size correction (after Kumagai and Oba) uses a static permittivity of 9.2 to 15.7 by axis.", "VASP then ran HSE06 on seven of the defect's structures and on the perfect cell, with the atoms held. Those are the states that were stable in r²SCAN or might become so, and the hybrid hasn't tested any other charge. The valence-band top is the perfect cell's highest level, moved by r²SCAN's step from its k-point to the true top, and the gap of 2.7 eV is HSE06's by our DFT code. These values leave out spin–orbit coupling, which hardly changes the ground state's gap.", "Only the nearest neighbours are listed, so longer bonds may be left out.", "The remaining notes are on the crystal's structure and ground state.", "The gap of an oxide of Zn, Cd, In or tetravalent Sn in r²SCAN is often half the real one."], "caution": "Some of these results are doubtful; see the notes after them.", "structure": {"cell": {"a": 3.937, "b": 10.326, "c": 10.28}, "sites": [["Zn", "4c", 0, 0.1823, 0.25], ["Sn", "8f", 0, 0.1368, 0.567], ["O", "4c", 0, 0.7752, 0.25], ["O", "8f", 0, 0.0513, 0.1135], ["O", "8f", 0, 0.3076, 0.06]], "relaxed_in": "r²SCAN", "starting_structure": "a calculated one from the Alexandria database"}, "values": {"host_band_gap_eV": 2.74, "stable_charges": null, "transition_levels": [{"charges": "+1/0", "above_valence_band_eV": 0.68, "below_conduction_band_eV": 2.06}, {"charges": "0/-1", "above_valence_band_eV": null, "below_conduction_band_eV": null}, {"charges": "-1/-3", "above_valence_band_eV": null, "below_conduction_band_eV": null}, {"charges": "-3/-4", "above_valence_band_eV": null, "below_conduction_band_eV": null}]}, "ground_state": {"method": "r²SCAN", "program": "our DFT code", "energy_above_hull_meV_per_atom": 85, "magnetic_order": "none"}, "notes_on_the_results": {"notes": ["At a charge of −2 its lowest structure was run only without spin, between two states that have spin. So a lower state there may have been missed, and the level that skips it isn't settled.", "A hybrid can put a charge's structures and spins in another order than r²SCAN does, and tends to favour bonds between anions. So any other one that r²SCAN had relaxed was to be repeated too, if by r²SCAN's differences of energy it would come within 0.2 eV of being stable in HSE06, or within 0.8 eV where it has more such bonds than r²SCAN's choice. That added one run, at a charge of −2, but that changes none of the stable states.", "As the Fermi level rises through the gap, the defect's charge seems to go from +1 to 0, then −1, then −3, then −4. (+1/0) lies 0.68 eV above the valence-band top and 2.06 eV below the conduction-band bottom. (−1/−3) isn't settled, and came out 2.16 eV above the valence-band top and 0.58 eV below the conduction-band bottom. It takes more than one electron at once, but a charge between may be stable, so a negative U isn't shown.", "At a charge of −4, one O atom nearby moves 1.0 Å away from the site, and then has 1 Zn at 1.88 Å and 1 Sn at 1.93 Å, while one other O atom moves 0.7 Å away from the site. At a charge of −3, with one unpaired electron and 75% of the atoms' spin on one O, its 6 nearest O (at first 2.00 to 2.19 Å away) move by up to 0.7 Å outwards. At a charge of −1, with one unpaired electron and 67% of the atoms' spin on one O, one O atom nearby moves 1.4 Å towards the site, and then has 1 O at 1.41 Å. At a charge of 0, one O atom nearby moves 1.9 Å, into the empty site, and then has 2 O at 1.42 to 1.51 Å. At a charge of +1, with one unpaired electron and 78% of the atoms' spin on two O, one O atom nearby moves 2.7 Å, into the empty site, and then has 2 O at 1.34 to 1.41 Å.", "At a charge of −1, HSE06 leaves a force of 1.5 eV/Å, net of any in the perfect cell, on an atom, so that state might gain up to some tenths of an eV by relaxing.", "At a charge of −2 at least one starting structure didn't settle, or rearranged the whole cell, and is left out. At a charge of −2 or above, the vacancy's holes can bond the anions around it in many ways. So further starting structures brought those anions together, or moved one towards the empty site. The most promising new structures, if any, were also relaxed in r²SCAN, and count where it finds them clearly lower. A still lower one isn't ruled out. That near the conduction-band bottom, and at so high a charge, (−3/−4) may not lie in the gap at all, given the error of the correction for the cell's size.", "The study in r²SCAN has these doubts, which the hybrid hasn't tested. With the Fermi level at the conduction-band bottom, Zn on Sn's site and a distant vacancy of Zn together cost 2.5 eV less, so there this vacancy may turn into such a pair.", "HSE06 often makes so wide a gap too narrow, by a few tenths of an eV or, in the widest, by over 2 eV, so levels may lie further from one edge or both than is given, and one just inside the true gap may be missed.", "Separate calculations, on this crystal or similar ones, suggest that, at a charge of −1, −2, −3 or −4, the vacancy may have a lower structure than this search found, in which an atom of another element has left its own site for the empty one. So the values that this is estimated to change most aren't given, and others may be off by some tenths of an eV. The other values and notes are for the structures that were found, which may persist behind a barrier that wasn't calculated."]}, "run_times": {"this_property": ["Our DFT code, r²SCAN single point (16 atoms, 48 k-points): 11 s on 4 vCPUs (Intel Xeon Platinum 8259CL).", "Our DFT code, HSE06 single point with band energies (16 atoms, 81 k-points, bands at 3 k-points): 83 s on 16 vCPUs (Intel Xeon).", "Our DFT code, r²SCAN single point with band energies (16 atoms, 96 k-points, bands at 4 k-points): 12 s on 4 vCPUs (Intel Xeon 6975P-C).", "Our DFT code, r²SCAN DFPT Γ-point phonons, permittivity and Born charges with their ground state (16 atoms, 80 k-points, further k-points of its own for the field's response): 6.0 min on 4 vCPUs (Intel Xeon Platinum 8488C).", "pydefect, finite-size charge corrections, 57 runs: 2 to 4 s each on 4 vCPUs, summing to 2.8 min.", "Its runs, timed or not, include those on the perfect crystal, and the semilocal search for the defect's structures."]}}